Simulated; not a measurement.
{"series": "exchange with a surface group, as the reaction changes (crystal: Ge; face: (111); cover of the other sites: H; at a surface Ge atom)", "what_changes": "the reaction", "about": "These values are gathered from the members' own records, and the series may have further members that aren't given here. A pair of members is compared in the methods that have both. The methods disagree on it if two put it in opposite orders, each by more than any stated margin, and it's otherwise too close to tell if one is within that margin. Signs are counted likewise. A percentage is null where the mean size is within the margin. Agreement between methods doesn't show that they're right.", "quantities": [{"quantity": "the barrier from the lowest earlier minimum on the surface to the saddle, in eV", "methods_and_checks": [{"for": ["AsH₃(g) + H* → AsH₂* + H₂(g)", "BCl₃(g) + H* → BCl₂* + HCl(g)", "Ga(CH₃)₃(g) + H* → Ga(CH₃)₂* + CH₄(g)", "GaCl₃(g) + H* → GaCl₂* + HCl(g)", "GeH₃SiH₃(g) + H* → GeH₃* + SiH₄(g)", "GeH₃SiH₃(g) + H* → SiH₃* + GeH₄(g)", "GeH₄(g) + H* → GeH₃* + H₂(g)", "Ge₂H₆(g) + H* → GeH₃* + GeH₄(g)", "PH₃(g) + H* → PH₂* + H₂(g)", "SiCl₄(g) + H* → SiCl₃* + HCl(g)", "SiHCl₃(g) + H* → SiHCl₂* + HCl(g)", "SiH₂Cl₂(g) + H* → SiHCl₂* + H₂(g)", "SiH₂Cl₂(g) + H* → SiH₂Cl* + HCl(g)", "SiH₃CH₃(g) + H* → SiH₂CH₃* + H₂(g)", "SiH₄(g) + H* → SiH₃* + H₂(g)", "Si₂Cl₆(g) + H* → SiCl₃* + SiHCl₃(g)", "Si₂H₆(g) + H* → SiH₃* + SiH₄(g)", "Si₂H₆(g) + H* → Si₂H₅* + H₂(g)", "Si₃H₈(g) + H* → SiH₃* + Si₂H₆(g)", "Si₃H₈(g) + H* → Si₂H₅* + SiH₄(g)", "SnCl₄(g) + H* → SnCl₃* + HCl(g)", "SnH₄(g) + H* → SnH₃* + H₂(g)"], "about": "Plane-wave PAW DFT on slabs in the DFT code, with no zero-point terms. A learned potential proposed the structures, r²SCAN+rVV10 converged them, and any other method is a single point on those. This sort of step hasn't been checked against measurements. Where 17 of our saddles' energies from the gas were set against experiments, mostly for small molecules on silicon and metals, r²SCAN+rVV10 was off by 0.38 eV on average (70% of their mean size), and too low in 16. On the same structures the error was 0.30 eV (55%) in rev-vdW-DF2, 0.28 eV (51%) in RPBE. RPBE has no dispersion term, so can put a state that dispersion binds, as it does a large adsorbed molecule, far too high. The methods' agreement is therefore also counted without it. A value “on a cluster” is a hybrid's on the slab, corrected to the named method on a cluster that is cut from it, and so isn't independent of that hybrid's."}, {"for": ["BH₃(g) + H* → BH₂* + H₂(g)", "GeCl₄(g) + H* → GeCl₃* + HCl(g)", "Si(SiH₃)₄(g) + H* → Si(SiH₃)₃* + SiH₄(g)"], "about": "Plane-wave PAW DFT on slabs in the DFT code, with no zero-point terms. A learned potential proposed the structures, r²SCAN+rVV10 converged them, and any other method is a single point on those. This sort of step hasn't been checked against measurements. Where 17 of our saddles' energies from the gas were set against experiments, mostly for small molecules on silicon and metals, r²SCAN+rVV10 was off by 0.38 eV on average (70% of their mean size), and too low in 16. On the same structures the error was 0.30 eV (55%) in rev-vdW-DF2, 0.28 eV (51%) in RPBE. RPBE has no dispersion term, so can put a state that dispersion binds, as it does a large adsorbed molecule, far too high. The methods' agreement is therefore also counted without it."}], "members": [{"member": "AsH₃(g) + H* → AsH₂* + H₂(g)", "r²SCAN+rVV10": 1.74, "CCSD(T) on a cluster": 2.07, "HSE06-D3(BJ)": 1.81, "rev-vdW-DF2": 1.53, "RPBE": 1.73, "ωB97M-V on a cluster": 2.15}, {"member": "BCl₃(g) + H* → BCl₂* + HCl(g)", "r²SCAN+rVV10": 1.33, "CCSD(T) on a cluster": 1.45, "HSE06-D3(BJ)": 1.39, "rev-vdW-DF2": 1.29, "RPBE": 1.5, "ωB97M-V": 1.49}, {"member": "BH₃(g) + H* → BH₂* + H₂(g)", "note": "No path was found."}, {"member": "Ga(CH₃)₃(g) + H* → Ga(CH₃)₂* + CH₄(g)", "r²SCAN+rVV10": 0.93, "CCSD(T) on a cluster": 1.17, "HSE06-D3(BJ)": 0.99, "rev-vdW-DF2": 0.89, "RPBE": 1.12, "ωB97M-V": 1.25}, {"member": "GaCl₃(g) + H* → GaCl₂* + HCl(g)", "r²SCAN+rVV10": 1.17, "CCSD(T) on a cluster": 1.37, "HSE06-D3(BJ)": 1.2, "rev-vdW-DF2": 1.11, "RPBE": 1.32, "ωB97M-V": 1.4}, {"member": "GeCl₄(g) + H* → GeCl₃* + HCl(g)", "note": "No path was found."}, {"member": "GeH₃SiH₃(g) + H* → GeH₃* + SiH₄(g)", "r²SCAN+rVV10": 1.46, "CCSD(T) on a cluster": 1.6, "HSE06-D3(BJ)": 1.53, "rev-vdW-DF2": 1.35, "RPBE": 1.4, "ωB97M-V": 1.61}, {"member": "GeH₃SiH₃(g) + H* → SiH₃* + GeH₄(g)", "r²SCAN+rVV10": 2.12, "CCSD(T) on a cluster": 2.49, "HSE06-D3(BJ)": 2.13, "rev-vdW-DF2": 1.94, "RPBE": 2.18, "ωB97M-V": 2.55}, {"member": "GeH₄(g) + H* → GeH₃* + H₂(g)", "r²SCAN+rVV10": 2.07, "CCSD(T) on a cluster": 2.22, "HSE06-D3(BJ)": 2.14, "rev-vdW-DF2": 1.94, "RPBE": 2.01, "ωB97M-V": 2.25}, {"member": "Ge₂H₆(g) + H* → GeH₃* + GeH₄(g)", "r²SCAN+rVV10": 1.49, "CCSD(T) on a cluster": 1.66, "HSE06-D3(BJ)": 1.55, "rev-vdW-DF2": 1.34, "RPBE": 1.41, "ωB97M-V": 1.65}, {"member": "PH₃(g) + H* → PH₂* + H₂(g)", "r²SCAN+rVV10": 1.98, "CCSD(T) on a cluster": 2.36, "HSE06-D3(BJ)": 2.05, "rev-vdW-DF2": 1.8, "RPBE": 2.0, "ωB97M-V on a cluster": 2.4}, {"member": "Si(SiH₃)₄(g) + H* → Si(SiH₃)₃* + SiH₄(g)", "note": "No path was found."}, {"member": "SiCl₄(g) + H* → SiCl₃* + HCl(g)", "r²SCAN+rVV10": 2.26, "CCSD(T) on a cluster": 2.57, "HSE06-D3(BJ)": 2.24, "rev-vdW-DF2": 2.02, "RPBE": 2.61, "ωB97M-V on a cluster": 2.55}, {"member": "SiHCl₃(g) + H* → SiHCl₂* + HCl(g)", "r²SCAN+rVV10": 1.98, "CCSD(T) on a cluster": 2.28, "HSE06-D3(BJ)": 1.95, "rev-vdW-DF2": 1.86, "RPBE": 2.29, "ωB97M-V": 2.27}, {"member": "SiH₂Cl₂(g) + H* → SiHCl₂* + H₂(g)", "r²SCAN+rVV10": 2.18, "CCSD(T) on a cluster": 2.58, "HSE06-D3(BJ)": 2.19, "rev-vdW-DF2": 2.1, "RPBE": 2.33, "ωB97M-V": 2.58}, {"member": "SiH₂Cl₂(g) + H* → SiH₂Cl* + HCl(g)", "r²SCAN+rVV10": 1.91, "CCSD(T) on a cluster": 2.22, "HSE06-D3(BJ)": 1.89, "rev-vdW-DF2": 1.79, "RPBE": 2.15, "ωB97M-V": 2.2}, {"member": "SiH₃CH₃(g) + H* → SiH₂CH₃* + H₂(g)", "r²SCAN+rVV10": 2.25, "CCSD(T) on a cluster": 2.6, "HSE06-D3(BJ)": 2.26, "rev-vdW-DF2": 2.15, "RPBE": 2.36, "ωB97M-V": 2.6}, {"member": "SiH₄(g) + H* → SiH₃* + H₂(g)", "r²SCAN+rVV10": 2.36, "CCSD(T) on a cluster": 2.57, "HSE06-D3(BJ)": 2.4, "rev-vdW-DF2": 2.24, "RPBE": 2.26, "ωB97M-V": 2.52}, {"member": "Si₂Cl₆(g) + H* → SiCl₃* + SiHCl₃(g)", "r²SCAN+rVV10": 2.15, "HSE06-D3(BJ)": 2.04, "rev-vdW-DF2": 1.9, "RPBE": 2.91, "ωB97M-V on a cluster": 2.15}, {"member": "Si₂H₆(g) + H* → SiH₃* + SiH₄(g)", "note": "Its own record lists a doubt.", "r²SCAN+rVV10": 1.73, "CCSD(T) on a cluster": 1.8, "HSE06-D3(BJ)": 1.69, "rev-vdW-DF2": 1.61, "RPBE": 1.78, "ωB97M-V": 1.68}, {"member": "Si₂H₆(g) + H* → Si₂H₅* + H₂(g)", "r²SCAN+rVV10": 2.13, "CCSD(T) on a cluster": 2.3, "HSE06-D3(BJ)": 2.15, "rev-vdW-DF2": 2.03, "RPBE": 2.06, "ωB97M-V": 2.22}, {"member": "Si₃H₈(g) + H* → SiH₃* + Si₂H₆(g)", "r²SCAN+rVV10": 2.08, "CCSD(T) on a cluster": 2.41, "HSE06-D3(BJ)": 2.1, "rev-vdW-DF2": 1.93, "RPBE": 2.16, "ωB97M-V": 2.45}, {"member": "Si₃H₈(g) + H* → Si₂H₅* + SiH₄(g)", "r²SCAN+rVV10": 1.68, "CCSD(T) on a cluster": 1.78, "HSE06-D3(BJ)": 1.65, "rev-vdW-DF2": 1.57, "RPBE": 1.74, "ωB97M-V": 1.67}, {"member": "SnCl₄(g) + H* → SnCl₃* + HCl(g)", "note": "Its own record lists a doubt.", "r²SCAN+rVV10": 1.49, "HSE06-D3(BJ)": 1.53, "rev-vdW-DF2": 1.33, "RPBE": 1.75, "ωB97M-V on a cluster": 1.87}, {"member": "SnH₄(g) + H* → SnH₃* + H₂(g)", "note": "Its own record lists a doubt.", "r²SCAN+rVV10": 1.61, "CCSD(T) on a cluster": 2.0, "HSE06-D3(BJ)": 1.7, "rev-vdW-DF2": 1.37, "RPBE": 1.6, "ωB97M-V on a cluster": 2.18}], "agreement": {"margin": 0.03, "all methods but CCSD(T) on a cluster and RPBE and ωB97M-V on a cluster": {"on_each_member's_sign": {"agree": 22, "disagree": 0}, "on_each_pair's_order": {"agree": 194, "disagree": 13, "too_close_to_tell": 24}}, "all methods": {"on_each_member's_sign": {"agree": 22, "disagree": 0}, "on_each_pair's_order": {"agree": 173, "disagree": 34, "too_close_to_tell": 24}}, "HSE06-D3(BJ) against r²SCAN+rVV10": {"on_each_member's_sign": {"agree": 22, "disagree": 0}, "on_each_pair's_order": {"agree": 212, "disagree": 3, "too_close_to_tell": 16}, "mean_difference": 0.0218, "mean_absolute_difference_as_percent_of_the_mean_size": 2.4, "mean_absolute_difference_in_changes_between_members_as_percent_of_their_mean_size": 12.2}, "rev-vdW-DF2 against r²SCAN+rVV10": {"on_each_member's_sign": {"agree": 22, "disagree": 0}, "on_each_pair's_order": {"agree": 210, "disagree": 3, "too_close_to_tell": 18}, "mean_difference": -0.137, "mean_absolute_difference_as_percent_of_the_mean_size": 7.5, "mean_absolute_difference_in_changes_between_members_as_percent_of_their_mean_size": 15.6}, "ωB97M-V against r²SCAN+rVV10": {"on_each_member's_sign": {"agree": 16, "disagree": 0}, "on_each_pair's_order": {"agree": 104, "disagree": 4, "too_close_to_tell": 12}, "mean_difference": 0.22, "mean_absolute_difference_as_percent_of_the_mean_size": 12.6, "mean_absolute_difference_in_changes_between_members_as_percent_of_their_mean_size": 33.6}, "RPBE against r²SCAN+rVV10": {"on_each_member's_sign": {"agree": 22, "disagree": 0}, "on_each_pair's_order": {"agree": 193, "disagree": 17, "too_close_to_tell": 21}, "mean_difference": 0.117, "mean_absolute_difference_as_percent_of_the_mean_size": 8.4, "mean_absolute_difference_in_changes_between_members_as_percent_of_their_mean_size": 45.6}, "CCSD(T) on a cluster against r²SCAN+rVV10": {"on_each_member's_sign": {"agree": 20, "disagree": 0}, "on_each_pair's_order": {"agree": 170, "disagree": 6, "too_close_to_tell": 14}, "mean_difference": 0.252, "mean_absolute_difference_as_percent_of_the_mean_size": 13.8, "mean_absolute_difference_in_changes_between_members_as_percent_of_their_mean_size": 27.7}, "ωB97M-V on a cluster against r²SCAN+rVV10": {"on_each_member's_sign": {"agree": 6, "disagree": 0}, "on_each_pair's_order": {"agree": 11, "disagree": 1, "too_close_to_tell": 3}, "mean_difference": 0.345, "mean_absolute_difference_as_percent_of_the_mean_size": 18.4, "mean_absolute_difference_in_changes_between_members_as_percent_of_their_mean_size": 57.3}}}, {"quantity": "the largest rise on the whole way from the reactants to the products, any desorption included, in eV", "methods_and_checks": [{"for": ["AsH₃(g) + H* → AsH₂* + H₂(g)", "BCl₃(g) + H* → BCl₂* + HCl(g)", "Ga(CH₃)₃(g) + H* → Ga(CH₃)₂* + CH₄(g)", "GaCl₃(g) + H* → GaCl₂* + HCl(g)", "GeH₃SiH₃(g) + H* → GeH₃* + SiH₄(g)", "GeH₃SiH₃(g) + H* → SiH₃* + GeH₄(g)", "GeH₄(g) + H* → GeH₃* + H₂(g)", "Ge₂H₆(g) + H* → GeH₃* + GeH₄(g)", "PH₃(g) + H* → PH₂* + H₂(g)", "SiCl₄(g) + H* → SiCl₃* + HCl(g)", "SiHCl₃(g) + H* → SiHCl₂* + HCl(g)", "SiH₂Cl₂(g) + H* → SiHCl₂* + H₂(g)", "SiH₂Cl₂(g) + H* → SiH₂Cl* + HCl(g)", "SiH₃CH₃(g) + H* → SiH₂CH₃* + H₂(g)", "SiH₄(g) + H* → SiH₃* + H₂(g)", "Si₂Cl₆(g) + H* → SiCl₃* + SiHCl₃(g)", "Si₂H₆(g) + H* → SiH₃* + SiH₄(g)", "Si₂H₆(g) + H* → Si₂H₅* + H₂(g)", "Si₃H₈(g) + H* → SiH₃* + Si₂H₆(g)", "Si₃H₈(g) + H* → Si₂H₅* + SiH₄(g)", "SnCl₄(g) + H* → SnCl₃* + HCl(g)", "SnH₄(g) + H* → SnH₃* + H₂(g)"], "about": "Plane-wave PAW DFT on slabs in the DFT code, with no zero-point terms. A learned potential proposed the structures, r²SCAN+rVV10 converged them, and any other method is a single point on those. This sort of step hasn't been checked against measurements. Where 17 of our saddles' energies from the gas were set against experiments, mostly for small molecules on silicon and metals, r²SCAN+rVV10 was off by 0.38 eV on average (70% of their mean size), and too low in 16. On the same structures the error was 0.30 eV (55%) in rev-vdW-DF2, 0.28 eV (51%) in RPBE. RPBE has no dispersion term, so can put a state that dispersion binds, as it does a large adsorbed molecule, far too high. The methods' agreement is therefore also counted without it. A value “on a cluster” is a hybrid's on the slab, corrected to the named method on a cluster that is cut from it, and so isn't independent of that hybrid's."}, {"for": ["BH₃(g) + H* → BH₂* + H₂(g)", "GeCl₄(g) + H* → GeCl₃* + HCl(g)", "Si(SiH₃)₄(g) + H* → Si(SiH₃)₃* + SiH₄(g)"], "about": "Plane-wave PAW DFT on slabs in the DFT code, with no zero-point terms. A learned potential proposed the structures, r²SCAN+rVV10 converged them, and any other method is a single point on those. This sort of step hasn't been checked against measurements. Where 17 of our saddles' energies from the gas were set against experiments, mostly for small molecules on silicon and metals, r²SCAN+rVV10 was off by 0.38 eV on average (70% of their mean size), and too low in 16. On the same structures the error was 0.30 eV (55%) in rev-vdW-DF2, 0.28 eV (51%) in RPBE. RPBE has no dispersion term, so can put a state that dispersion binds, as it does a large adsorbed molecule, far too high. The methods' agreement is therefore also counted without it."}], "members": [{"member": "AsH₃(g) + H* → AsH₂* + H₂(g)", "r²SCAN+rVV10": 1.74, "CCSD(T) on a cluster": 2.07, "HSE06-D3(BJ)": 1.81, "rev-vdW-DF2": 1.53, "RPBE": 1.86, "ωB97M-V on a cluster": 2.15}, {"member": "BCl₃(g) + H* → BCl₂* + HCl(g)", "r²SCAN+rVV10": 1.33, "CCSD(T) on a cluster": 1.45, "HSE06-D3(BJ)": 1.39, "rev-vdW-DF2": 1.29, "RPBE": 1.95, "ωB97M-V": 1.49}, {"member": "BH₃(g) + H* → BH₂* + H₂(g)", "note": "No path was found."}, {"member": "Ga(CH₃)₃(g) + H* → Ga(CH₃)₂* + CH₄(g)", "r²SCAN+rVV10": 0.93, "CCSD(T) on a cluster": 1.17, "HSE06-D3(BJ)": 0.99, "rev-vdW-DF2": 0.89, "RPBE": 1.31, "ωB97M-V": 1.25}, {"member": "GaCl₃(g) + H* → GaCl₂* + HCl(g)", "r²SCAN+rVV10": 1.17, "CCSD(T) on a cluster": 1.37, "HSE06-D3(BJ)": 1.2, "rev-vdW-DF2": 1.11, "RPBE": 1.32, "ωB97M-V": 1.4}, {"member": "GeCl₄(g) + H* → GeCl₃* + HCl(g)", "note": "No path was found."}, {"member": "GeH₃SiH₃(g) + H* → GeH₃* + SiH₄(g)", "r²SCAN+rVV10": 1.46, "CCSD(T) on a cluster": 1.6, "HSE06-D3(BJ)": 1.53, "rev-vdW-DF2": 1.35, "RPBE": 1.59, "ωB97M-V": 1.61}, {"member": "GeH₃SiH₃(g) + H* → SiH₃* + GeH₄(g)", "r²SCAN+rVV10": 2.12, "CCSD(T) on a cluster": 2.49, "HSE06-D3(BJ)": 2.13, "rev-vdW-DF2": 1.94, "RPBE": 2.34, "ωB97M-V": 2.55}, {"member": "GeH₄(g) + H* → GeH₃* + H₂(g)", "r²SCAN+rVV10": 2.07, "CCSD(T) on a cluster": 2.22, "HSE06-D3(BJ)": 2.14, "rev-vdW-DF2": 1.94, "RPBE": 2.08, "ωB97M-V": 2.25}, {"member": "Ge₂H₆(g) + H* → GeH₃* + GeH₄(g)", "r²SCAN+rVV10": 1.49, "CCSD(T) on a cluster": 1.66, "HSE06-D3(BJ)": 1.55, "rev-vdW-DF2": 1.34, "RPBE": 1.58, "ωB97M-V": 1.65}, {"member": "PH₃(g) + H* → PH₂* + H₂(g)", "r²SCAN+rVV10": 1.98, "CCSD(T) on a cluster": 2.36, "HSE06-D3(BJ)": 2.05, "rev-vdW-DF2": 1.8, "RPBE": 2.13, "ωB97M-V on a cluster": 2.4}, {"member": "Si(SiH₃)₄(g) + H* → Si(SiH₃)₃* + SiH₄(g)", "note": "No path was found."}, {"member": "SiCl₄(g) + H* → SiCl₃* + HCl(g)", "r²SCAN+rVV10": 2.26, "CCSD(T) on a cluster": 2.57, "HSE06-D3(BJ)": 2.24, "rev-vdW-DF2": 2.02, "RPBE": 2.77, "ωB97M-V on a cluster": 2.55}, {"member": "SiHCl₃(g) + H* → SiHCl₂* + HCl(g)", "r²SCAN+rVV10": 1.98, "CCSD(T) on a cluster": 2.28, "HSE06-D3(BJ)": 1.95, "rev-vdW-DF2": 1.86, "RPBE": 2.48, "ωB97M-V": 2.27}, {"member": "SiH₂Cl₂(g) + H* → SiHCl₂* + H₂(g)", "r²SCAN+rVV10": 2.18, "CCSD(T) on a cluster": 2.58, "HSE06-D3(BJ)": 2.19, "rev-vdW-DF2": 2.1, "RPBE": 2.54, "ωB97M-V": 2.58}, {"member": "SiH₂Cl₂(g) + H* → SiH₂Cl* + HCl(g)", "r²SCAN+rVV10": 1.91, "CCSD(T) on a cluster": 2.22, "HSE06-D3(BJ)": 1.89, "rev-vdW-DF2": 1.79, "RPBE": 2.34, "ωB97M-V": 2.2}, {"member": "SiH₃CH₃(g) + H* → SiH₂CH₃* + H₂(g)", "r²SCAN+rVV10": 2.25, "CCSD(T) on a cluster": 2.6, "HSE06-D3(BJ)": 2.26, "rev-vdW-DF2": 2.15, "RPBE": 2.5, "ωB97M-V": 2.6}, {"member": "SiH₄(g) + H* → SiH₃* + H₂(g)", "r²SCAN+rVV10": 2.36, "CCSD(T) on a cluster": 2.57, "HSE06-D3(BJ)": 2.4, "rev-vdW-DF2": 2.24, "RPBE": 2.37, "ωB97M-V": 2.52}, {"member": "Si₂Cl₆(g) + H* → SiCl₃* + SiHCl₃(g)", "r²SCAN+rVV10": 2.15, "HSE06-D3(BJ)": 2.04, "rev-vdW-DF2": 1.9, "RPBE": 3.12, "ωB97M-V on a cluster": 2.15}, {"member": "Si₂H₆(g) + H* → SiH₃* + SiH₄(g)", "note": "Its own record lists a doubt.", "r²SCAN+rVV10": 1.73, "CCSD(T) on a cluster": 1.8, "HSE06-D3(BJ)": 1.69, "rev-vdW-DF2": 1.61, "RPBE": 1.98, "ωB97M-V": 1.68}, {"member": "Si₂H₆(g) + H* → Si₂H₅* + H₂(g)", "r²SCAN+rVV10": 2.13, "CCSD(T) on a cluster": 2.3, "HSE06-D3(BJ)": 2.15, "rev-vdW-DF2": 2.03, "RPBE": 2.23, "ωB97M-V": 2.22}, {"member": "Si₃H₈(g) + H* → SiH₃* + Si₂H₆(g)", "r²SCAN+rVV10": 2.08, "CCSD(T) on a cluster": 2.41, "HSE06-D3(BJ)": 2.1, "rev-vdW-DF2": 1.93, "RPBE": 2.42, "ωB97M-V": 2.45}, {"member": "Si₃H₈(g) + H* → Si₂H₅* + SiH₄(g)", "r²SCAN+rVV10": 1.68, "CCSD(T) on a cluster": 1.78, "HSE06-D3(BJ)": 1.65, "rev-vdW-DF2": 1.57, "RPBE": 2.03, "ωB97M-V": 1.67}, {"member": "SnCl₄(g) + H* → SnCl₃* + HCl(g)", "note": "Its own record lists a doubt.", "r²SCAN+rVV10": 1.49, "HSE06-D3(BJ)": 1.53, "rev-vdW-DF2": 1.33, "RPBE": 1.97, "ωB97M-V on a cluster": 1.87}, {"member": "SnH₄(g) + H* → SnH₃* + H₂(g)", "note": "Its own record lists a doubt.", "r²SCAN+rVV10": 1.61, "CCSD(T) on a cluster": 2.0, "HSE06-D3(BJ)": 1.7, "rev-vdW-DF2": 1.37, "RPBE": 1.71, "ωB97M-V on a cluster": 2.18}], "agreement": {"margin": 0.03, "all methods but CCSD(T) on a cluster and RPBE and ωB97M-V on a cluster": {"on_each_member's_sign": {"agree": 22, "disagree": 0}, "on_each_pair's_order": {"agree": 194, "disagree": 13, "too_close_to_tell": 24}}, "all methods": {"on_each_member's_sign": {"agree": 22, "disagree": 0}, "on_each_pair's_order": {"agree": 167, "disagree": 42, "too_close_to_tell": 22}}, "HSE06-D3(BJ) against r²SCAN+rVV10": {"on_each_member's_sign": {"agree": 22, "disagree": 0}, "on_each_pair's_order": {"agree": 212, "disagree": 3, "too_close_to_tell": 16}, "mean_difference": 0.0218, "mean_absolute_difference_as_percent_of_the_mean_size": 2.4, "mean_absolute_difference_in_changes_between_members_as_percent_of_their_mean_size": 12.2}, "rev-vdW-DF2 against r²SCAN+rVV10": {"on_each_member's_sign": {"agree": 22, "disagree": 0}, "on_each_pair's_order": {"agree": 210, "disagree": 3, "too_close_to_tell": 18}, "mean_difference": -0.137, "mean_absolute_difference_as_percent_of_the_mean_size": 7.5, "mean_absolute_difference_in_changes_between_members_as_percent_of_their_mean_size": 15.6}, "ωB97M-V against r²SCAN+rVV10": {"on_each_member's_sign": {"agree": 16, "disagree": 0}, "on_each_pair's_order": {"agree": 104, "disagree": 4, "too_close_to_tell": 12}, "mean_difference": 0.22, "mean_absolute_difference_as_percent_of_the_mean_size": 12.6, "mean_absolute_difference_in_changes_between_members_as_percent_of_their_mean_size": 33.6}, "RPBE against r²SCAN+rVV10": {"on_each_member's_sign": {"agree": 22, "disagree": 0}, "on_each_pair's_order": {"agree": 185, "disagree": 27, "too_close_to_tell": 19}, "mean_difference": 0.296, "mean_absolute_difference_as_percent_of_the_mean_size": 16.3, "mean_absolute_difference_in_changes_between_members_as_percent_of_their_mean_size": 56.8}, "CCSD(T) on a cluster against r²SCAN+rVV10": {"on_each_member's_sign": {"agree": 20, "disagree": 0}, "on_each_pair's_order": {"agree": 170, "disagree": 6, "too_close_to_tell": 14}, "mean_difference": 0.252, "mean_absolute_difference_as_percent_of_the_mean_size": 13.8, "mean_absolute_difference_in_changes_between_members_as_percent_of_their_mean_size": 27.7}, "ωB97M-V on a cluster against r²SCAN+rVV10": {"on_each_member's_sign": {"agree": 6, "disagree": 0}, "on_each_pair's_order": {"agree": 11, "disagree": 1, "too_close_to_tell": 3}, "mean_difference": 0.345, "mean_absolute_difference_as_percent_of_the_mean_size": 18.4, "mean_absolute_difference_in_changes_between_members_as_percent_of_their_mean_size": 57.3}}}, {"quantity": "the saddle's energy from the gas, in eV", "methods_and_checks": [{"for": ["AsH₃(g) + H* → AsH₂* + H₂(g)", "BCl₃(g) + H* → BCl₂* + HCl(g)", "Ga(CH₃)₃(g) + H* → Ga(CH₃)₂* + CH₄(g)", "GaCl₃(g) + H* → GaCl₂* + HCl(g)", "GeH₃SiH₃(g) + H* → GeH₃* + SiH₄(g)", "GeH₃SiH₃(g) + H* → SiH₃* + GeH₄(g)", "GeH₄(g) + H* → GeH₃* + H₂(g)", "Ge₂H₆(g) + H* → GeH₃* + GeH₄(g)", "PH₃(g) + H* → PH₂* + H₂(g)", "SiCl₄(g) + H* → SiCl₃* + HCl(g)", "SiHCl₃(g) + H* → SiHCl₂* + HCl(g)", "SiH₂Cl₂(g) + H* → SiHCl₂* + H₂(g)", "SiH₂Cl₂(g) + H* → SiH₂Cl* + HCl(g)", "SiH₃CH₃(g) + H* → SiH₂CH₃* + H₂(g)", "SiH₄(g) + H* → SiH₃* + H₂(g)", "Si₂Cl₆(g) + H* → SiCl₃* + SiHCl₃(g)", "Si₂H₆(g) + H* → SiH₃* + SiH₄(g)", "Si₂H₆(g) + H* → Si₂H₅* + H₂(g)", "Si₃H₈(g) + H* → SiH₃* + Si₂H₆(g)", "Si₃H₈(g) + H* → Si₂H₅* + SiH₄(g)", "SnCl₄(g) + H* → SnCl₃* + HCl(g)", "SnH₄(g) + H* → SnH₃* + H₂(g)"], "about": "Plane-wave PAW DFT on slabs in the DFT code, with no zero-point terms. A learned potential proposed the structures, r²SCAN+rVV10 converged them, and any other method is a single point on those. This sort of step hasn't been checked against measurements. Where 17 of our saddles' energies from the gas were set against experiments, mostly for small molecules on silicon and metals, r²SCAN+rVV10 was off by 0.38 eV on average (70% of their mean size), and too low in 16. On the same structures the error was 0.30 eV (55%) in rev-vdW-DF2, 0.28 eV (51%) in RPBE. RPBE has no dispersion term, so can put a state that dispersion binds, as it does a large adsorbed molecule, far too high. The methods' agreement is therefore also counted without it. A value “on a cluster” is a hybrid's on the slab, corrected to the named method on a cluster that is cut from it, and so isn't independent of that hybrid's."}, {"for": ["BH₃(g) + H* → BH₂* + H₂(g)", "GeCl₄(g) + H* → GeCl₃* + HCl(g)", "Si(SiH₃)₄(g) + H* → Si(SiH₃)₃* + SiH₄(g)"], "about": "Plane-wave PAW DFT on slabs in the DFT code, with no zero-point terms. A learned potential proposed the structures, r²SCAN+rVV10 converged them, and any other method is a single point on those. This sort of step hasn't been checked against measurements. Where 17 of our saddles' energies from the gas were set against experiments, mostly for small molecules on silicon and metals, r²SCAN+rVV10 was off by 0.38 eV on average (70% of their mean size), and too low in 16. On the same structures the error was 0.30 eV (55%) in rev-vdW-DF2, 0.28 eV (51%) in RPBE. RPBE has no dispersion term, so can put a state that dispersion binds, as it does a large adsorbed molecule, far too high. The methods' agreement is therefore also counted without it."}], "members": [{"member": "AsH₃(g) + H* → AsH₂* + H₂(g)", "r²SCAN+rVV10": 1.6, "CCSD(T) on a cluster": 1.85, "HSE06-D3(BJ)": 1.56, "rev-vdW-DF2": 1.4, "RPBE": 1.86, "ωB97M-V on a cluster": 1.94}, {"member": "BCl₃(g) + H* → BCl₂* + HCl(g)", "r²SCAN+rVV10": 1.13, "CCSD(T) on a cluster": 1.33, "HSE06-D3(BJ)": 1.04, "rev-vdW-DF2": 1.07, "RPBE": 1.95, "ωB97M-V": 1.37}, {"member": "BH₃(g) + H* → BH₂* + H₂(g)", "note": "No path was found."}, {"member": "Ga(CH₃)₃(g) + H* → Ga(CH₃)₂* + CH₄(g)", "r²SCAN+rVV10": 0.52, "CCSD(T) on a cluster": 0.74, "HSE06-D3(BJ)": 0.45, "rev-vdW-DF2": 0.51, "RPBE": 1.31, "ωB97M-V": 0.84}, {"member": "GaCl₃(g) + H* → GaCl₂* + HCl(g)", "r²SCAN+rVV10": 0.5, "CCSD(T) on a cluster": 0.75, "HSE06-D3(BJ)": 0.36, "rev-vdW-DF2": 0.48, "RPBE": 1.32, "ωB97M-V": 0.79}, {"member": "GeCl₄(g) + H* → GeCl₃* + HCl(g)", "note": "No path was found."}, {"member": "GeH₃SiH₃(g) + H* → GeH₃* + SiH₄(g)", "r²SCAN+rVV10": 1.26, "CCSD(T) on a cluster": 1.31, "HSE06-D3(BJ)": 1.17, "rev-vdW-DF2": 1.14, "RPBE": 1.59, "ωB97M-V": 1.33}, {"member": "GeH₃SiH₃(g) + H* → SiH₃* + GeH₄(g)", "r²SCAN+rVV10": 1.92, "CCSD(T) on a cluster": 2.22, "HSE06-D3(BJ)": 1.77, "rev-vdW-DF2": 1.73, "RPBE": 2.34, "ωB97M-V": 2.27}, {"member": "GeH₄(g) + H* → GeH₃* + H₂(g)", "r²SCAN+rVV10": 1.95, "CCSD(T) on a cluster": 2.06, "HSE06-D3(BJ)": 1.93, "rev-vdW-DF2": 1.81, "RPBE": 2.08, "ωB97M-V": 2.08}, {"member": "Ge₂H₆(g) + H* → GeH₃* + GeH₄(g)", "r²SCAN+rVV10": 1.28, "CCSD(T) on a cluster": 1.37, "HSE06-D3(BJ)": 1.18, "rev-vdW-DF2": 1.13, "RPBE": 1.58, "ωB97M-V": 1.37}, {"member": "PH₃(g) + H* → PH₂* + H₂(g)", "r²SCAN+rVV10": 1.85, "CCSD(T) on a cluster": 2.16, "HSE06-D3(BJ)": 1.83, "rev-vdW-DF2": 1.67, "RPBE": 2.13, "ωB97M-V on a cluster": 2.21}, {"member": "Si(SiH₃)₄(g) + H* → Si(SiH₃)₃* + SiH₄(g)", "note": "No path was found."}, {"member": "SiCl₄(g) + H* → SiCl₃* + HCl(g)", "r²SCAN+rVV10": 2.01, "CCSD(T) on a cluster": 2.22, "HSE06-D3(BJ)": 1.85, "rev-vdW-DF2": 1.78, "RPBE": 2.77, "ωB97M-V on a cluster": 2.2}, {"member": "SiHCl₃(g) + H* → SiHCl₂* + HCl(g)", "r²SCAN+rVV10": 1.74, "CCSD(T) on a cluster": 1.97, "HSE06-D3(BJ)": 1.55, "rev-vdW-DF2": 1.62, "RPBE": 2.48, "ωB97M-V": 1.96}, {"member": "SiH₂Cl₂(g) + H* → SiHCl₂* + H₂(g)", "r²SCAN+rVV10": 1.97, "CCSD(T) on a cluster": 2.31, "HSE06-D3(BJ)": 1.84, "rev-vdW-DF2": 1.9, "RPBE": 2.54, "ωB97M-V": 2.3}, {"member": "SiH₂Cl₂(g) + H* → SiH₂Cl* + HCl(g)", "r²SCAN+rVV10": 1.7, "CCSD(T) on a cluster": 1.94, "HSE06-D3(BJ)": 1.55, "rev-vdW-DF2": 1.59, "RPBE": 2.34, "ωB97M-V": 1.92}, {"member": "SiH₃CH₃(g) + H* → SiH₂CH₃* + H₂(g)", "r²SCAN+rVV10": 2.08, "CCSD(T) on a cluster": 2.37, "HSE06-D3(BJ)": 1.98, "rev-vdW-DF2": 1.98, "RPBE": 2.5, "ωB97M-V": 2.38}, {"member": "SiH₄(g) + H* → SiH₃* + H₂(g)", "r²SCAN+rVV10": 2.23, "CCSD(T) on a cluster": 2.39, "HSE06-D3(BJ)": 2.18, "rev-vdW-DF2": 2.11, "RPBE": 2.37, "ωB97M-V": 2.34}, {"member": "Si₂Cl₆(g) + H* → SiCl₃* + SiHCl₃(g)", "r²SCAN+rVV10": 1.83, "HSE06-D3(BJ)": 1.52, "rev-vdW-DF2": 1.58, "RPBE": 3.12, "ωB97M-V on a cluster": 1.68}, {"member": "Si₂H₆(g) + H* → SiH₃* + SiH₄(g)", "note": "Its own record lists a doubt.", "r²SCAN+rVV10": 1.54, "CCSD(T) on a cluster": 1.52, "HSE06-D3(BJ)": 1.35, "rev-vdW-DF2": 1.41, "RPBE": 1.98, "ωB97M-V": 1.41}, {"member": "Si₂H₆(g) + H* → Si₂H₅* + H₂(g)", "r²SCAN+rVV10": 1.93, "CCSD(T) on a cluster": 2.03, "HSE06-D3(BJ)": 1.8, "rev-vdW-DF2": 1.82, "RPBE": 2.23, "ωB97M-V": 1.95}, {"member": "Si₃H₈(g) + H* → SiH₃* + Si₂H₆(g)", "r²SCAN+rVV10": 1.79, "CCSD(T) on a cluster": 2.01, "HSE06-D3(BJ)": 1.59, "rev-vdW-DF2": 1.62, "RPBE": 2.42, "ωB97M-V": 2.04}, {"member": "Si₃H₈(g) + H* → Si₂H₅* + SiH₄(g)", "r²SCAN+rVV10": 1.4, "CCSD(T) on a cluster": 1.38, "HSE06-D3(BJ)": 1.15, "rev-vdW-DF2": 1.27, "RPBE": 2.03, "ωB97M-V": 1.27}, {"member": "SnCl₄(g) + H* → SnCl₃* + HCl(g)", "note": "Its own record lists a doubt.", "r²SCAN+rVV10": 1.16, "HSE06-D3(BJ)": 1.02, "rev-vdW-DF2": 1.0, "RPBE": 1.97, "ωB97M-V on a cluster": 1.39}, {"member": "SnH₄(g) + H* → SnH₃* + H₂(g)", "note": "Its own record lists a doubt.", "r²SCAN+rVV10": 1.46, "CCSD(T) on a cluster": 1.75, "HSE06-D3(BJ)": 1.43, "rev-vdW-DF2": 1.22, "RPBE": 1.71, "ωB97M-V on a cluster": 1.93}], "agreement": {"margin": 0.03, "all methods but CCSD(T) on a cluster and RPBE and ωB97M-V on a cluster": {"on_each_member's_sign": {"agree": 22, "disagree": 0}, "on_each_pair's_order": {"agree": 193, "disagree": 18, "too_close_to_tell": 20}}, "all methods": {"on_each_member's_sign": {"agree": 22, "disagree": 0}, "on_each_pair's_order": {"agree": 154, "disagree": 57, "too_close_to_tell": 20}}, "HSE06-D3(BJ) against r²SCAN+rVV10": {"on_each_member's_sign": {"agree": 22, "disagree": 0}, "on_each_pair's_order": {"agree": 206, "disagree": 5, "too_close_to_tell": 20}, "mean_difference": -0.125, "mean_absolute_difference_as_percent_of_the_mean_size": 7.9, "mean_absolute_difference_in_changes_between_members_as_percent_of_their_mean_size": 16.6}, "rev-vdW-DF2 against r²SCAN+rVV10": {"on_each_member's_sign": {"agree": 22, "disagree": 0}, "on_each_pair's_order": {"agree": 212, "disagree": 5, "too_close_to_tell": 14}, "mean_difference": -0.137, "mean_absolute_difference_as_percent_of_the_mean_size": 8.6, "mean_absolute_difference_in_changes_between_members_as_percent_of_their_mean_size": 14.4}, "ωB97M-V against r²SCAN+rVV10": {"on_each_member's_sign": {"agree": 16, "disagree": 0}, "on_each_pair's_order": {"agree": 104, "disagree": 6, "too_close_to_tell": 10}, "mean_difference": 0.168, "mean_absolute_difference_as_percent_of_the_mean_size": 12.8, "mean_absolute_difference_in_changes_between_members_as_percent_of_their_mean_size": 30.1}, "RPBE against r²SCAN+rVV10": {"on_each_member's_sign": {"agree": 22, "disagree": 0}, "on_each_pair's_order": {"agree": 178, "disagree": 39, "too_close_to_tell": 14}, "mean_difference": 0.535, "mean_absolute_difference_as_percent_of_the_mean_size": 33.8, "mean_absolute_difference_in_changes_between_members_as_percent_of_their_mean_size": 63.1}, "CCSD(T) on a cluster against r²SCAN+rVV10": {"on_each_member's_sign": {"agree": 20, "disagree": 0}, "on_each_pair's_order": {"agree": 174, "disagree": 4, "too_close_to_tell": 12}, "mean_difference": 0.191, "mean_absolute_difference_as_percent_of_the_mean_size": 12.2, "mean_absolute_difference_in_changes_between_members_as_percent_of_their_mean_size": 23.2}, "ωB97M-V on a cluster against r²SCAN+rVV10": {"on_each_member's_sign": {"agree": 6, "disagree": 0}, "on_each_pair's_order": {"agree": 10, "disagree": 2, "too_close_to_tell": 3}, "mean_difference": 0.24, "mean_absolute_difference_as_percent_of_the_mean_size": 17.6, "mean_absolute_difference_in_changes_between_members_as_percent_of_their_mean_size": 65.8}}}, {"quantity": "the adsorption energy, in eV", "methods_and_checks": ["Plane-wave PAW DFT on slabs in the DFT code, with no zero-point terms. A learned potential proposed the structures, r²SCAN+rVV10 converged them, and any other method is a single point on those. This sort of step hasn't been checked against measurements. Where 17 of our saddles' energies from the gas were set against experiments, mostly for small molecules on silicon and metals, r²SCAN+rVV10 was off by 0.38 eV on average (70% of their mean size), and too low in 16. On the same structures the error was 0.30 eV (55%) in rev-vdW-DF2, 0.28 eV (51%) in RPBE. RPBE has no dispersion term, so can put a state that dispersion binds, as it does a large adsorbed molecule, far too high. The methods' agreement is therefore also counted without it. A value “on a cluster” is a hybrid's on the slab, corrected to the named method on a cluster that is cut from it, and so isn't independent of that hybrid's."], "members": [{"member": "AsH₃(g) + H* → AsH₂* + H₂(g)", "r²SCAN+rVV10": -0.14, "CCSD(T) on a cluster": -0.22, "HSE06-D3(BJ)": -0.24, "rev-vdW-DF2": -0.13, "RPBE": 0.12, "ωB97M-V on a cluster": -0.21}, {"member": "BCl₃(g) + H* → BCl₂* + HCl(g)", "r²SCAN+rVV10": -0.21, "CCSD(T) on a cluster": -0.12, "HSE06-D3(BJ)": -0.35, "rev-vdW-DF2": -0.22, "RPBE": 0.44, "ωB97M-V": -0.12}, {"member": "Ga(CH₃)₃(g) + H* → Ga(CH₃)₂* + CH₄(g)", "r²SCAN+rVV10": -0.41, "CCSD(T) on a cluster": -0.43, "HSE06-D3(BJ)": -0.54, "rev-vdW-DF2": -0.38, "RPBE": 0.19, "ωB97M-V": -0.41}, {"member": "GaCl₃(g) + H* → GaCl₂* + HCl(g)", "r²SCAN+rVV10": -0.68, "CCSD(T) on a cluster": -0.62, "HSE06-D3(BJ)": -0.84, "rev-vdW-DF2": -0.63, "RPBE": 0.0, "ωB97M-V": -0.61}, {"member": "GeH₃SiH₃(g) + H* → GeH₃* + SiH₄(g)", "r²SCAN+rVV10": -0.21, "CCSD(T) on a cluster": -0.29, "HSE06-D3(BJ)": -0.36, "rev-vdW-DF2": -0.21, "RPBE": 0.18, "ωB97M-V": -0.28}, {"member": "GeH₃SiH₃(g) + H* → SiH₃* + GeH₄(g)", "r²SCAN+rVV10": -0.2, "CCSD(T) on a cluster": -0.27, "HSE06-D3(BJ)": -0.36, "rev-vdW-DF2": -0.21, "RPBE": 0.17, "ωB97M-V": -0.28}, {"member": "GeH₄(g) + H* → GeH₃* + H₂(g)", "r²SCAN+rVV10": -0.12, "CCSD(T) on a cluster": -0.16, "HSE06-D3(BJ)": -0.22, "rev-vdW-DF2": -0.13, "RPBE": 0.08, "ωB97M-V": -0.16}, {"member": "Ge₂H₆(g) + H* → GeH₃* + GeH₄(g)", "r²SCAN+rVV10": -0.21, "CCSD(T) on a cluster": -0.29, "HSE06-D3(BJ)": -0.37, "rev-vdW-DF2": -0.21, "RPBE": 0.18, "ωB97M-V": -0.28}, {"member": "PH₃(g) + H* → PH₂* + H₂(g)", "r²SCAN+rVV10": -0.13, "CCSD(T) on a cluster": -0.19, "HSE06-D3(BJ)": -0.22, "rev-vdW-DF2": -0.13, "RPBE": 0.13, "ωB97M-V on a cluster": -0.19}, {"member": "SiCl₄(g) + H* → SiCl₃* + HCl(g)", "r²SCAN+rVV10": -0.24, "CCSD(T) on a cluster": -0.35, "HSE06-D3(BJ)": -0.39, "rev-vdW-DF2": -0.23, "RPBE": 0.16, "ωB97M-V on a cluster": -0.35}, {"member": "SiHCl₃(g) + H* → SiHCl₂* + HCl(g)", "r²SCAN+rVV10": -0.24, "CCSD(T) on a cluster": -0.31, "HSE06-D3(BJ)": -0.4, "rev-vdW-DF2": -0.23, "RPBE": 0.2, "ωB97M-V": -0.31}, {"member": "SiH₂Cl₂(g) + H* → SiHCl₂* + H₂(g)", "r²SCAN+rVV10": -0.21, "CCSD(T) on a cluster": -0.27, "HSE06-D3(BJ)": -0.35, "rev-vdW-DF2": -0.2, "RPBE": 0.22, "ωB97M-V": -0.28}, {"member": "SiH₂Cl₂(g) + H* → SiH₂Cl* + HCl(g)", "r²SCAN+rVV10": -0.21, "CCSD(T) on a cluster": -0.27, "HSE06-D3(BJ)": -0.34, "rev-vdW-DF2": -0.2, "RPBE": 0.2, "ωB97M-V": -0.28}, {"member": "SiH₃CH₃(g) + H* → SiH₂CH₃* + H₂(g)", "r²SCAN+rVV10": -0.17, "CCSD(T) on a cluster": -0.23, "HSE06-D3(BJ)": -0.27, "rev-vdW-DF2": -0.17, "RPBE": 0.14, "ωB97M-V": -0.22}, {"member": "SiH₄(g) + H* → SiH₃* + H₂(g)", "r²SCAN+rVV10": -0.13, "CCSD(T) on a cluster": -0.18, "HSE06-D3(BJ)": -0.23, "rev-vdW-DF2": -0.14, "RPBE": 0.12, "ωB97M-V": -0.18}, {"member": "Si₂Cl₆(g) + H* → SiCl₃* + SiHCl₃(g)", "r²SCAN+rVV10": -0.32, "HSE06-D3(BJ)": -0.51, "rev-vdW-DF2": -0.32, "RPBE": 0.21, "ωB97M-V on a cluster": -0.47}, {"member": "Si₂H₆(g) + H* → SiH₃* + SiH₄(g)", "note": "Its own record lists a doubt.", "r²SCAN+rVV10": -0.19, "CCSD(T) on a cluster": -0.28, "HSE06-D3(BJ)": -0.34, "rev-vdW-DF2": -0.2, "RPBE": 0.19, "ωB97M-V": -0.27}, {"member": "Si₂H₆(g) + H* → Si₂H₅* + H₂(g)", "r²SCAN+rVV10": -0.2, "CCSD(T) on a cluster": -0.27, "HSE06-D3(BJ)": -0.34, "rev-vdW-DF2": -0.21, "RPBE": 0.17, "ωB97M-V": -0.27}, {"member": "Si₃H₈(g) + H* → SiH₃* + Si₂H₆(g)", "r²SCAN+rVV10": -0.29, "CCSD(T) on a cluster": -0.4, "HSE06-D3(BJ)": -0.5, "rev-vdW-DF2": -0.31, "RPBE": 0.26, "ωB97M-V": -0.4}, {"member": "Si₃H₈(g) + H* → Si₂H₅* + SiH₄(g)", "r²SCAN+rVV10": -0.29, "CCSD(T) on a cluster": -0.4, "HSE06-D3(BJ)": -0.5, "rev-vdW-DF2": -0.3, "RPBE": 0.28, "ωB97M-V": -0.4}, {"member": "SnCl₄(g) + H* → SnCl₃* + HCl(g)", "note": "Its own record lists a doubt.", "r²SCAN+rVV10": -0.34, "HSE06-D3(BJ)": -0.52, "rev-vdW-DF2": -0.32, "RPBE": 0.22, "ωB97M-V on a cluster": -0.48}, {"member": "SnH₄(g) + H* → SnH₃* + H₂(g)", "note": "Its own record lists a doubt.", "r²SCAN+rVV10": -0.15, "CCSD(T) on a cluster": -0.25, "HSE06-D3(BJ)": -0.27, "rev-vdW-DF2": -0.15, "RPBE": 0.11, "ωB97M-V on a cluster": -0.24}], "agreement": {"margin": 0.03, "all methods but CCSD(T) on a cluster and RPBE and ωB97M-V on a cluster": {"on_each_member's_sign": {"agree": 22, "disagree": 0}, "on_each_pair's_order": {"agree": 155, "disagree": 3, "too_close_to_tell": 73}}, "all methods": {"on_each_member's_sign": {"agree": 0, "disagree": 21, "too_close_to_tell": 1}, "on_each_pair's_order": {"agree": 26, "disagree": 114, "too_close_to_tell": 91}}, "HSE06-D3(BJ) against r²SCAN+rVV10": {"on_each_member's_sign": {"agree": 22, "disagree": 0}, "on_each_pair's_order": {"agree": 168, "disagree": 0, "too_close_to_tell": 63}, "mean_difference": -0.144, "mean_absolute_difference_as_percent_of_the_mean_size": 59.9, "mean_absolute_difference_in_changes_between_members_as_percent_of_their_mean_size": 33.5}, "rev-vdW-DF2 against r²SCAN+rVV10": {"on_each_member's_sign": {"agree": 22, "disagree": 0}, "on_each_pair's_order": {"agree": 162, "disagree": 0, "too_close_to_tell": 69}, "mean_difference": 0.00273, "mean_absolute_difference_as_percent_of_the_mean_size": 4.5, "mean_absolute_difference_in_changes_between_members_as_percent_of_their_mean_size": 14.1}, "ωB97M-V against r²SCAN+rVV10": {"on_each_member's_sign": {"agree": 16, "disagree": 0}, "on_each_pair's_order": {"agree": 76, "disagree": 3, "too_close_to_tell": 41}, "mean_difference": -0.0488, "mean_absolute_difference_as_percent_of_the_mean_size": 27.7, "mean_absolute_difference_in_changes_between_members_as_percent_of_their_mean_size": 46.7}, "RPBE against r²SCAN+rVV10": {"on_each_member's_sign": {"agree": 0, "disagree": 21, "too_close_to_tell": 1}, "on_each_pair's_order": {"agree": 30, "disagree": 112, "too_close_to_tell": 89}, "mean_difference": 0.421, "mean_absolute_difference_as_percent_of_the_mean_size": 175.0, "mean_absolute_difference_in_changes_between_members_as_percent_of_their_mean_size": 135.3}, "CCSD(T) on a cluster against r²SCAN+rVV10": {"on_each_member's_sign": {"agree": 20, "disagree": 0}, "on_each_pair's_order": {"agree": 121, "disagree": 6, "too_close_to_tell": 63}, "mean_difference": -0.0585, "mean_absolute_difference_as_percent_of_the_mean_size": 31.7, "mean_absolute_difference_in_changes_between_members_as_percent_of_their_mean_size": 45.0}, "ωB97M-V on a cluster against r²SCAN+rVV10": {"on_each_member's_sign": {"agree": 6, "disagree": 0}, "on_each_pair's_order": {"agree": 11, "disagree": 0, "too_close_to_tell": 4}, "mean_difference": -0.103, "mean_absolute_difference_as_percent_of_the_mean_size": 47.0, "mean_absolute_difference_in_changes_between_members_as_percent_of_their_mean_size": 40.5}}}, {"quantity": "the reaction energy, in eV", "methods_and_checks": [{"for": ["AsH₃(g) + H* → AsH₂* + H₂(g)", "BCl₃(g) + H* → BCl₂* + HCl(g)", "Ga(CH₃)₃(g) + H* → Ga(CH₃)₂* + CH₄(g)", "GaCl₃(g) + H* → GaCl₂* + HCl(g)", "GeH₃SiH₃(g) + H* → GeH₃* + SiH₄(g)", "GeH₃SiH₃(g) + H* → SiH₃* + GeH₄(g)", "GeH₄(g) + H* → GeH₃* + H₂(g)", "Ge₂H₆(g) + H* → GeH₃* + GeH₄(g)", "PH₃(g) + H* → PH₂* + H₂(g)", "SiCl₄(g) + H* → SiCl₃* + HCl(g)", "SiHCl₃(g) + H* → SiHCl₂* + HCl(g)", "SiH₂Cl₂(g) + H* → SiHCl₂* + H₂(g)", "SiH₂Cl₂(g) + H* → SiH₂Cl* + HCl(g)", "SiH₃CH₃(g) + H* → SiH₂CH₃* + H₂(g)", "SiH₄(g) + H* → SiH₃* + H₂(g)", "Si₂Cl₆(g) + H* → SiCl₃* + SiHCl₃(g)", "Si₂H₆(g) + H* → SiH₃* + SiH₄(g)", "Si₂H₆(g) + H* → Si₂H₅* + H₂(g)", "Si₃H₈(g) + H* → SiH₃* + Si₂H₆(g)", "Si₃H₈(g) + H* → Si₂H₅* + SiH₄(g)", "SnCl₄(g) + H* → SnCl₃* + HCl(g)", "SnH₄(g) + H* → SnH₃* + H₂(g)"], "about": "Plane-wave PAW DFT on slabs in the DFT code, with no zero-point terms. A learned potential proposed the structures, r²SCAN+rVV10 converged them, and any other method is a single point on those. This sort of step hasn't been checked against measurements. Where 17 of our saddles' energies from the gas were set against experiments, mostly for small molecules on silicon and metals, r²SCAN+rVV10 was off by 0.38 eV on average (70% of their mean size), and too low in 16. On the same structures the error was 0.30 eV (55%) in rev-vdW-DF2, 0.28 eV (51%) in RPBE. RPBE has no dispersion term, so can put a state that dispersion binds, as it does a large adsorbed molecule, far too high. The methods' agreement is therefore also counted without it. A value “on a cluster” is a hybrid's on the slab, corrected to the named method on a cluster that is cut from it, and so isn't independent of that hybrid's."}, {"for": ["BH₃(g) + H* → BH₂* + H₂(g)", "GeCl₄(g) + H* → GeCl₃* + HCl(g)", "Si(SiH₃)₄(g) + H* → Si(SiH₃)₃* + SiH₄(g)"], "about": "Plane-wave PAW DFT on slabs in the DFT code, with no zero-point terms. A learned potential proposed the structures, r²SCAN+rVV10 converged them, and any other method is a single point on those. This sort of step hasn't been checked against measurements. Where 17 of our saddles' energies from the gas were set against experiments, mostly for small molecules on silicon and metals, r²SCAN+rVV10 was off by 0.38 eV on average (70% of their mean size), and too low in 16. On the same structures the error was 0.30 eV (55%) in rev-vdW-DF2, 0.28 eV (51%) in RPBE. RPBE has no dispersion term, so can put a state that dispersion binds, as it does a large adsorbed molecule, far too high. The methods' agreement is therefore also counted without it."}], "members": [{"member": "AsH₃(g) + H* → AsH₂* + H₂(g)", "r²SCAN+rVV10": -0.54, "CCSD(T) on a cluster": -0.6, "HSE06-D3(BJ)": -0.65, "rev-vdW-DF2": -0.57, "RPBE": -0.28, "ωB97M-V on a cluster": -0.55}, {"member": "BCl₃(g) + H* → BCl₂* + HCl(g)", "r²SCAN+rVV10": 0.55, "CCSD(T) on a cluster": 0.42, "HSE06-D3(BJ)": 0.39, "rev-vdW-DF2": 0.51, "RPBE": 0.84, "ωB97M-V": 0.49}, {"member": "BH₃(g) + H* → BH₂* + H₂(g)", "r²SCAN+rVV10": -0.06, "HSE06-D3(BJ)": -0.05, "rev-vdW-DF2": -0.11, "RPBE": 0.07}, {"member": "Ga(CH₃)₃(g) + H* → Ga(CH₃)₂* + CH₄(g)", "r²SCAN+rVV10": -1.11, "CCSD(T) on a cluster": -1.13, "HSE06-D3(BJ)": -1.26, "rev-vdW-DF2": -1.13, "RPBE": -0.79, "ωB97M-V": -1.07}, {"member": "GaCl₃(g) + H* → GaCl₂* + HCl(g)", "r²SCAN+rVV10": 0.05, "CCSD(T) on a cluster": -0.01, "HSE06-D3(BJ)": -0.17, "rev-vdW-DF2": -0.05, "RPBE": 0.29, "ωB97M-V": 0.03}, {"member": "GeCl₄(g) + H* → GeCl₃* + HCl(g)", "r²SCAN+rVV10": -0.39, "HSE06-D3(BJ)": -0.67, "rev-vdW-DF2": -0.49, "RPBE": 0.07, "ωB97M-V": -0.45}, {"member": "GeH₃SiH₃(g) + H* → GeH₃* + SiH₄(g)", "r²SCAN+rVV10": -0.42, "CCSD(T) on a cluster": -0.5, "HSE06-D3(BJ)": -0.53, "rev-vdW-DF2": -0.45, "RPBE": -0.2, "ωB97M-V": -0.47}, {"member": "GeH₃SiH₃(g) + H* → SiH₃* + GeH₄(g)", "r²SCAN+rVV10": -0.26, "CCSD(T) on a cluster": -0.31, "HSE06-D3(BJ)": -0.37, "rev-vdW-DF2": -0.28, "RPBE": -0.06, "ωB97M-V": -0.29}, {"member": "GeH₄(g) + H* → GeH₃* + H₂(g)", "r²SCAN+rVV10": -0.43, "CCSD(T) on a cluster": -0.44, "HSE06-D3(BJ)": -0.53, "rev-vdW-DF2": -0.47, "RPBE": -0.2, "ωB97M-V": -0.39}, {"member": "Ge₂H₆(g) + H* → GeH₃* + GeH₄(g)", "r²SCAN+rVV10": -0.29, "CCSD(T) on a cluster": -0.35, "HSE06-D3(BJ)": -0.4, "rev-vdW-DF2": -0.3, "RPBE": -0.08, "ωB97M-V": -0.32}, {"member": "PH₃(g) + H* → PH₂* + H₂(g)", "r²SCAN+rVV10": -0.35, "CCSD(T) on a cluster": -0.37, "HSE06-D3(BJ)": -0.42, "rev-vdW-DF2": -0.38, "RPBE": -0.11, "ωB97M-V on a cluster": -0.33}, {"member": "Si(SiH₃)₄(g) + H* → Si(SiH₃)₃* + SiH₄(g)", "r²SCAN+rVV10": -0.53, "HSE06-D3(BJ)": -0.82, "rev-vdW-DF2": -0.57, "RPBE": 0.22, "ωB97M-V": -0.7}, {"member": "SiCl₄(g) + H* → SiCl₃* + HCl(g)", "r²SCAN+rVV10": 0.38, "CCSD(T) on a cluster": 0.19, "HSE06-D3(BJ)": 0.07, "rev-vdW-DF2": 0.28, "RPBE": 0.78, "ωB97M-V on a cluster": 0.23}, {"member": "SiHCl₃(g) + H* → SiHCl₂* + HCl(g)", "r²SCAN+rVV10": 0.48, "CCSD(T) on a cluster": 0.37, "HSE06-D3(BJ)": 0.2, "rev-vdW-DF2": 0.4, "RPBE": 0.8, "ωB97M-V": 0.42}, {"member": "SiH₂Cl₂(g) + H* → SiHCl₂* + H₂(g)", "r²SCAN+rVV10": -0.39, "CCSD(T) on a cluster": -0.42, "HSE06-D3(BJ)": -0.57, "rev-vdW-DF2": -0.43, "RPBE": 0.09, "ωB97M-V": -0.38}, {"member": "SiH₂Cl₂(g) + H* → SiH₂Cl* + HCl(g)", "r²SCAN+rVV10": 0.53, "CCSD(T) on a cluster": 0.44, "HSE06-D3(BJ)": 0.3, "rev-vdW-DF2": 0.45, "RPBE": 0.74, "ωB97M-V": 0.5}, {"member": "SiH₃CH₃(g) + H* → SiH₂CH₃* + H₂(g)", "r²SCAN+rVV10": -0.34, "CCSD(T) on a cluster": -0.36, "HSE06-D3(BJ)": -0.48, "rev-vdW-DF2": -0.38, "RPBE": 0.0, "ωB97M-V": -0.31}, {"member": "SiH₄(g) + H* → SiH₃* + H₂(g)", "r²SCAN+rVV10": -0.3, "CCSD(T) on a cluster": -0.29, "HSE06-D3(BJ)": -0.41, "rev-vdW-DF2": -0.33, "RPBE": -0.08, "ωB97M-V": -0.25}, {"member": "Si₂Cl₆(g) + H* → SiCl₃* + SiHCl₃(g)", "r²SCAN+rVV10": -0.6, "HSE06-D3(BJ)": -0.8, "rev-vdW-DF2": -0.59, "RPBE": -0.11, "ωB97M-V on a cluster": -0.82}, {"member": "Si₂H₆(g) + H* → SiH₃* + SiH₄(g)", "note": "Its own record lists a doubt.", "r²SCAN+rVV10": -0.42, "CCSD(T) on a cluster": -0.5, "HSE06-D3(BJ)": -0.52, "rev-vdW-DF2": -0.44, "RPBE": -0.19, "ωB97M-V": -0.49}, {"member": "Si₂H₆(g) + H* → Si₂H₅* + H₂(g)", "r²SCAN+rVV10": -0.42, "CCSD(T) on a cluster": -0.46, "HSE06-D3(BJ)": -0.6, "rev-vdW-DF2": -0.47, "RPBE": -0.03, "ωB97M-V": -0.41}, {"member": "Si₃H₈(g) + H* → SiH₃* + Si₂H₆(g)", "r²SCAN+rVV10": -0.34, "CCSD(T) on a cluster": -0.41, "HSE06-D3(BJ)": -0.43, "rev-vdW-DF2": -0.37, "RPBE": -0.15, "ωB97M-V": -0.4}, {"member": "Si₃H₈(g) + H* → Si₂H₅* + SiH₄(g)", "r²SCAN+rVV10": -0.49, "CCSD(T) on a cluster": -0.6, "HSE06-D3(BJ)": -0.65, "rev-vdW-DF2": -0.52, "RPBE": -0.12, "ωB97M-V": -0.58}, {"member": "SnCl₄(g) + H* → SnCl₃* + HCl(g)", "note": "Its own record lists a doubt.", "r²SCAN+rVV10": -0.44, "HSE06-D3(BJ)": -0.76, "rev-vdW-DF2": -0.55, "RPBE": -0.02, "ωB97M-V on a cluster": -0.62}, {"member": "SnH₄(g) + H* → SnH₃* + H₂(g)", "note": "Its own record lists a doubt.", "r²SCAN+rVV10": -0.67, "HSE06-D3(BJ)": -0.8, "rev-vdW-DF2": -0.7, "RPBE": -0.4}], "agreement": {"margin": 0.03, "all methods but CCSD(T) on a cluster and RPBE and ωB97M-V on a cluster": {"on_each_member's_sign": {"agree": 24, "disagree": 1}, "on_each_pair's_order": {"agree": 253, "disagree": 12, "too_close_to_tell": 35}}, "all methods": {"on_each_member's_sign": {"agree": 17, "disagree": 5, "too_close_to_tell": 3}, "on_each_pair's_order": {"agree": 198, "disagree": 69, "too_close_to_tell": 33}}, "HSE06-D3(BJ) against r²SCAN+rVV10": {"on_each_member's_sign": {"agree": 24, "disagree": 1}, "on_each_pair's_order": {"agree": 261, "disagree": 5, "too_close_to_tell": 34}, "mean_difference": -0.165, "mean_absolute_difference_as_percent_of_the_mean_size": 38.5, "mean_absolute_difference_in_changes_between_members_as_percent_of_their_mean_size": 22.7}, "rev-vdW-DF2 against r²SCAN+rVV10": {"on_each_member's_sign": {"agree": 24, "disagree": 1}, "on_each_pair's_order": {"agree": 269, "disagree": 0, "too_close_to_tell": 31}, "mean_difference": -0.0456, "mean_absolute_difference_as_percent_of_the_mean_size": 10.8, "mean_absolute_difference_in_changes_between_members_as_percent_of_their_mean_size": 8.2}, "ωB97M-V against r²SCAN+rVV10": {"on_each_member's_sign": {"agree": 17, "disagree": 0, "too_close_to_tell": 1}, "on_each_pair's_order": {"agree": 128, "disagree": 2, "too_close_to_tell": 23}, "mean_difference": -0.0306, "mean_absolute_difference_as_percent_of_the_mean_size": 11.8, "mean_absolute_difference_in_changes_between_members_as_percent_of_their_mean_size": 14.6}, "RPBE against r²SCAN+rVV10": {"on_each_member's_sign": {"agree": 18, "disagree": 4, "too_close_to_tell": 3}, "on_each_pair's_order": {"agree": 212, "disagree": 49, "too_close_to_tell": 39}, "mean_difference": 0.315, "mean_absolute_difference_as_percent_of_the_mean_size": 73.1, "mean_absolute_difference_in_changes_between_members_as_percent_of_their_mean_size": 34.1}, "CCSD(T) on a cluster against r²SCAN+rVV10": {"on_each_member's_sign": {"agree": 18, "disagree": 0, "too_close_to_tell": 1}, "on_each_pair's_order": {"agree": 149, "disagree": 0, "too_close_to_tell": 22}, "mean_difference": -0.0642, "mean_absolute_difference_as_percent_of_the_mean_size": 15.3, "mean_absolute_difference_in_changes_between_members_as_percent_of_their_mean_size": 12.0}, "ωB97M-V on a cluster against r²SCAN+rVV10": {"on_each_member's_sign": {"agree": 5, "disagree": 0}, "on_each_pair's_order": {"agree": 9, "disagree": 1}, "mean_difference": -0.108, "mean_absolute_difference_as_percent_of_the_mean_size": 25.1, "mean_absolute_difference_in_changes_between_members_as_percent_of_their_mean_size": 30.2}}}]}